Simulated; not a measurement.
{"formula": "ScRh3C", "space_group": "Pm-3m", "property": "core-level shift in X-ray photoemission", "of": {"line": "C 1s", "reference": "graphite, in space group 194"}, "method": {"name": "r²SCAN without spin–orbit coupling, with a core electron lifted to the Fermi level on one atom in a supercell of 40 atoms, and the valence electrons relaxed (ΔSCF). Our own script subtracts the reference crystal's result", "program": "VASP 6.6.1", "known_error": "In our tests on 43 lines of metals it missed the measured shifts by 0.3 eV on average, and Pd's and Pt's in intermetallics were about 0.6 too high."}, "notes": ["A positive shift is a higher binding energy than the reference's. The initial-state part is from the level's depth in the ground state, and the screening part is positive where the hole is screened less well than in the reference. Satellites, vibrations and surfaces are left out.", "The level's depth is from the crystal's own cell, and the screening part from two runs of the supercell with the same settings, with the hole and without. There the hole's atom is a species of its own, and the others may have softer PAW files.", "The reference was calculated at its measured structure."], "values": {"binding_energy_from_the_fermi_level_eV": 284.59, "binding_energy_shift_eV": 0.19, "initial_state_part_eV": 1.46, "screening_part_eV": -1.28, "counted_from": "the Fermi level", "reference_counted_from": "the Fermi level"}, "structure": {"cell": {"a": 4.069}, "sites": [["Sc", "1a", 0, 0, 0], ["Rh", "3c", 0, 0.5, 0.5], ["C", "1b", 0.5, 0.5, 0.5]], "relaxed_in": "r²SCAN", "starting_structure": "a calculated one from the Materials Project"}, "ground_state": {"method": "r²SCAN", "program": "our DFT code", "energy_above_hull_meV_per_atom": 75, "magnetic_order": "none"}, "run_times": {"this_property": ["VASP, r²SCAN ground state with its core levels, 2 runs: 23 s (4 atoms, 7,290 k-points) and 43 s (5 atoms, 1,372 k-points) on 16 vCPUs (AMD EPYC).", "VASP, r²SCAN ΔSCF core-level binding energy from a ground state and a core-hole run, 2 runs: 6.3 min (96 atoms, 48 k-points) and 14 min (40 atoms, 54 k-points) on 16 vCPUs (AMD EPYC).", "Together these used 5.7 vCPU-hours.", "Its runs, timed or not, include those on its reference."]}}